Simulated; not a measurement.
{"reaction": "GeH3I → GeH2 + HI", "what": "Reductive elimination of H–I from iodogermane, in the gas", "about": "Each species is calculated as one uncharged molecule in vacuum, in its lowest form found, whatever its form in a real solid, liquid or vapour. Molecules are chosen to fill series, and some have never been made.", "series": ["Reductive elimination of H–I from MH3I, in the gas", "Reductive elimination of H–X from GeH3X, in the gas"], "method": {"program": "The DFT code, in Gaussian basis sets, with all electrons and scalar relativity (X2C).", "structures": "Shapes, conformers and spins were searched with the learned potential OrbMol-v2. The lowest few of each spin were then relaxed in PBE0-D3(BJ), which also gave the harmonic vibrations. That used x2c-TZVPPall on C and H, and the energies' basis on other atoms.", "energies": "Single points on those structures, each with a search for lower electronic states, in x2c-TZVPPall (quadruple zeta from K on) with added diffuse functions, and with no counterpoise correction. Open shells are unrestricted, and so is a singlet where that lowers it. Each species has the spin that is lowest in ωB97M-V, which is the main method. ωB97M(2) is a double hybrid.", "CCSD(T)": "On restricted Hartree–Fock orbitals, in x2c-TZVPPall, plus MP2's change on going to x2c-QZVPPall with added diffuse functions. Hf to Hg instead have cc-pwCVTZ-PP and cc-pwCVQZ-PP, with core potentials. The valence is correlated, with any shells just under it, and the rest is frozen. It isn't extrapolated to a complete basis.", "thermal_terms": "An ideal gas at 1 bar, of rigid rotors with PBE0-D3(BJ)'s unscaled harmonic vibrations. The entropy of modes under about 100 cm⁻¹ is damped by Grimme's formula. Only one conformer counts, so entropies and free energies of floppy molecules are rough. All the methods share these terms, and the spin–orbit shift.", "charges_and_bond_orders": "Intrinsic charges and spin populations come from the DFT code's own form of intrinsic atomic orbitals, and bond orders are Wiberg–Mayer indices in similar orbitals.", "spin_orbit_coupling": "Its shift is that of self-consistent two-component PBE0, in a triple-zeta basis with spin–orbit core potentials on heavy atoms. A light degenerate radical has its first-order lowering instead, and a free F, Cl or Br atom has its hydride's shift plus that lowering (an atom's from the DFT code's built-in PBE atom)."}, "check_against_measurements": "This reaction counts as unchecked, as the check had too few cases like it. On 16 measured enthalpies of reductive elimination (of H2, CH4, SiH4 or a halogen, mostly from groups 13 and 14), ωB97M-V is off by a mean of 11 kJ/mol (3.7%), and passes the marks that were set beforehand.", "check_of_the_search": "Of 139 random reactions that were searched again, with 2.5 times the effort and other random starts, 0 of 263 species and 2 of 32 saddles came out over 4 kJ/mol lower. The largest fall in a barrier was 41 kJ/mol (13%). The reaction enthalpies moved by a mean of 0.1 kJ/mol (0.04%). That leaves out 1 whose repeat hadn't ended.", "products_less_reactants": {"enthalpy_at_298_K_kJ_per_mol": {"ωB97M-V": 215.9, "PBE0-D3(BJ)": 234.3, "r²SCAN-D4": 239.4, "ωB97M(2)": 228.8, "CCSD(T)": 220.8}, "agreement": "The 5 values agree on its sign. They span 23 kJ/mol, or 11% of ωB97M-V's.", "its_parts_kJ_per_mol": {"ωB97M-V electronic energy": 230.0, "spin–orbit shift": -0.1, "PBE0-D3(BJ) zero-point energy": -20.0, "heating to 298 K": 6.0}, "PBE0-D3(BJ)_entropy_at_298_K_J_per_mol_K": 143, "ωB97M-V_Gibbs_energy_at_1_bar_kJ_per_mol": {"298 K": 173, "500 K": 144, "700 K": 116}, "D3(BJ)_dispersion's_part_of_PBE0's_value_kJ_per_mol": 5.3}, "barrier": {"path": "One step, in the reactant's spin, in which a hydrogen moves from the centre to the ligand, which leaves. No other mechanism was searched, and one may be faster.", "search": "It's the lowest found in 16 tries with the learned potential OrbMol-v2, refined in PBE0-D3(BJ). It was followed downhill to both sides in PBE0-D3(BJ) too.", "check_against_measurements": "This reaction counts as unchecked, as the check had too few cases like it. A check on 9 measured activation energies (of β-hydride elimination from alkyls of B, Al and Ga, and of the decay of SiH4, Si2H6 and GeH4) missed its marks, as only 5 gave a saddle in PBE0. With ωB97M-V added for such saddles, 9 of the same cases give one, and ωB97M-V is off by a mean of 10 kJ/mol (6.3%), and most on Si2H6, whose saddle lies under its products. Its changes between like molecules are 83% off, and too few are clear for a verdict.", "notes": ["In enthalpy the saddle lies below the separate products, so parting those takes more than this barrier."], "from_the_separate_reactants_to_the_saddle_without_tunnelling": {"enthalpy_at_298_K_kJ_per_mol": {"ωB97M-V": 199.9, "PBE0-D3(BJ)": 206.2, "r²SCAN-D4": 209.1, "ωB97M(2)": 212.1, "CCSD(T)": 204.6}, "agreement": "The 5 values agree on its sign. They span 12 kJ/mol, or 6% of ωB97M-V's.", "its_parts_kJ_per_mol": {"ωB97M-V electronic energy": 212.0, "spin–orbit shift": 0.0, "PBE0-D3(BJ) zero-point energy": -14.5, "heating to 298 K": 2.4}, "PBE0-D3(BJ)_entropy_at_298_K_J_per_mol_K": 30, "ωB97M-V_Gibbs_energy_at_1_bar_kJ_per_mol": {"298 K": 191, "500 K": 186, "700 K": 180}, "D3(BJ)_dispersion's_part_of_PBE0's_value_kJ_per_mol": -0.7}, "saddle_in_PBE0-D3(BJ)": {"imaginary_wavenumber_cm⁻¹": 482, "breaking": [{"bond": "Ge–H", "length_Å": 2.421, "order": 0.09}, {"bond": "Ge–I", "length_Å": 3.082, "order": 0.38}], "forming": [{"bond": "I–H", "length_Å": 1.636, "order": 0.89}], "moving_hydrogen's_intrinsic_charge_e": 0.1, "centre's_intrinsic_charge_e": 0.04, "atoms_Å": "Ge 0.000 0.000 0.000; H -0.296 -2.353 -0.486; H 1.143 0.150 1.084; H 0.877 0.649 -1.146; I 1.279 -2.700 -0.755"}}, "rates": {"method": "Transition-state theory for this one path, with no tunnelling or recrossing. It's capped where the step or its reverse would outrun the collisions of hard spheres 5 Å across. It's the forward rate alone, in the high-pressure limit, so a small molecule at a reactor's pressure can be far slower, and a surface far faster. The rates aren't checked against measurements, and an error of 10 kJ/mol changes one 8-fold at 300 °C. The methods share their entropies, whose error can be tenfold too, and isn't in the spread.", "200 °C": {"log10_of_the_rate_per_s": {"ωB97M-V": -7.6, "PBE0-D3(BJ)": -8.6, "r²SCAN-D4": -9.2, "ωB97M(2)": -8.9, "CCSD(T)": -8.1}, "spread_across_methods_in_powers_of_ten": 1.6, "in_ωB97M-V": {"set_by": "the saddle", "ΔH_kJ_per_mol": 200, "log10_of_the_prefactor_of_exp(−ΔH/RT)_per_s": 14.5}}, "300 °C": {"log10_of_the_rate_per_s": {"ωB97M-V": -3.7, "PBE0-D3(BJ)": -4.2, "r²SCAN-D4": -4.6, "ωB97M(2)": -4.8, "CCSD(T)": -4.1}, "spread_across_methods_in_powers_of_ten": 1.1, "in_ωB97M-V": {"set_by": "the saddle", "ΔH_kJ_per_mol": 200, "log10_of_the_prefactor_of_exp(−ΔH/RT)_per_s": 14.6}}, "400 °C": {"log10_of_the_rate_per_s": {"ωB97M-V": -0.9, "PBE0-D3(BJ)": -1.4, "r²SCAN-D4": -1.6, "ωB97M(2)": -1.8, "CCSD(T)": -1.3}, "spread_across_methods_in_powers_of_ten": 0.9, "in_ωB97M-V": {"set_by": "the saddle", "ΔH_kJ_per_mol": 200, "log10_of_the_prefactor_of_exp(−ΔH/RT)_per_s": 14.6}}}, "species": [{"species": "GeH3I", "name": "iodogermane", "formula": "H3GeI", "spin": "singlet", "starts_relaxed": {"by the learned potential": 16, "by DFT, until clearly higher": 3}, "in_PBE0-D3(BJ)": {"bonds_to_the_centre": [{"ligand": "H", "count": 3, "distances_Å": {"Ge–H": 1.522}, "bond_order": 0.95, "relaxed_force_constant_N_per_m": 275, "ligand's_intrinsic_charge_e": -0.07}, {"ligand": "I", "count": 1, "distances_Å": {"Ge–I": 2.515}, "bond_order": 0.99, "relaxed_force_constant_N_per_m": 171, "ligand's_intrinsic_charge_e": -0.19}], "angles_degrees": {"H–Ge–H": [111, 112], "H–Ge–I": [107]}, "centre's_charge_e": {"intrinsic": 0.39, "Bader": 1.33}, "dipole_moment_D": 1.73, "highest_filled_level_eV": -7.57, "orbital_gap_eV": 6.3, "zero_point_energy_kJ_per_mol": 62.4, "entropy_at_298_K_J_per_mol_K": 284, "strongest_harmonic_infrared_bands_[cm⁻¹,km/mol]": [[250, 17], [814, 261], [875, 70], [2165, 61], [2181, 157]], "atoms_Å": "Ge 0.000 0.000 0.000; H -1.447 -0.473 0.034; H 0.457 0.496 1.365; H 0.219 1.053 -1.078; I 1.423 -1.987 -0.594"}}, {"species": "GeH2", "name": "germylene", "formula": "H2Ge", "spin": "singlet", "spins_tried": ["singlet", "triplet"], "starts_relaxed": {"by the learned potential": 18, "by DFT, until clearly higher": 6}, "in_PBE0-D3(BJ)": {"bonds_to_the_centre": [{"ligand": "H", "count": 2, "distances_Å": {"Ge–H": 1.589}, "bond_order": 0.99, "relaxed_force_constant_N_per_m": 214, "ligand's_intrinsic_charge_e": -0.1}], "angles_degrees": {"H–Ge–H": [91]}, "centre's_charge_e": {"intrinsic": 0.2, "Bader": 0.81}, "dipole_moment_D": 0.24, "highest_filled_level_eV": -6.96, "orbital_gap_eV": 3.93, "zero_point_energy_kJ_per_mol": 28.4, "entropy_at_298_K_J_per_mol_K": 220, "strongest_harmonic_infrared_bands_[cm⁻¹,km/mol]": [[932, 56], [1906, 318], [1917, 357]], "atoms_Å": "Ge 0.000 0.000 0.000; H 1.074 0.072 -1.170; H 0.936 -0.985 0.825"}}, {"species": "HI", "name": "hydrogen iodide", "formula": "HI", "smiles": "I", "spin": "singlet"}], "run_times": ["search over shapes, conformers and spins, with the learned potential OrbMol-v2, 3 runs (2 to 5 atoms): 10 to 18 s each on 4 vCPUs (AMD EPYC).", "PBE0-D3(BJ) relaxations and vibrations, in the DFT code, 3 runs (2 to 5 atoms): 9 to 184 s each on 4 vCPUs (AMD EPYC).", "single points in four functionals, with PBE0's charges and bond orders, in the DFT code, 4 runs (2 to 5 atoms): 8 to 77 s each on 4 vCPUs (AMD EPYC).", "PBE0 single points without and with spin–orbit coupling, in the DFT code, 4 runs (2 to 5 atoms): 3 to 11 s each on 4 vCPUs (AMD EPYC).", "CCSD(T) in a triple-zeta basis, and MP2 in a quadruple-zeta one, in the DFT code, 2 runs (5 atoms): 14 to 15 s each on 8 vCPUs (AMD EPYC).", "CCSD(T) in a triple-zeta basis, and MP2 in a quadruple-zeta one, in the DFT code, 2 runs (2 to 3 atoms): 3 to 5 s each on 4 vCPUs (AMD EPYC).", "search for the saddle point, with the learned potential OrbMol-v2 (5 atoms): 56 s on 4 vCPUs (AMD EPYC).", "PBE0-D3(BJ) saddle search and vibrations, in the DFT code (5 atoms): 217 s on 4 vCPUs (AMD EPYC)."]}